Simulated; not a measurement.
{"formula": "Mn2Pt6B", "space_group": "Fm-3m", "property": "magnetocrystalline anisotropy and orbital moments", "method": {"name": "r²SCAN with spin–orbit coupling, by second variation with a local stand-in for r²SCAN's exchange–correlation kernel in the spins' response", "program": "dft", "known_error": "We haven't tested its orbital moments against measurements."}, "notes": ["These values belong to the calculated collinear order, which may well not be the real one, and another order would have others.", "Orbital moments are means over a site's atoms, within atomic spheres, in second variation, and positive where parallel to the atom's spin.", "The finest k-mesh has 343 points, with 82 empty bands and a smearing of 0.1 eV.", "The remaining notes are on the crystal's structure and ground state.", "r²SCAN can give a metal moments that are too large, or that the real one lacks, and can choose the wrong order."], "caution": "The crystal's structure or ground state is in some doubt; see the notes after the results.", "values": {"anisotropy_constant_MJ_per_m3": null, "spin_magnetisation_T": 0.86, "orbital_moments_μB": {"spins along a": {"Mn": 0.011, "Pt": 0.011}}}, "structure": {"cell": {"a": 8.064}, "sites": [["Mn", "8c", 0.25, 0.25, 0.25], ["Pt", "24e", 0.2574, 0, 0], ["B", "4a", 0, 0, 0]], "relaxed_in": "r²SCAN", "starting_structure": "a calculated one from the Alexandria database"}, "ground_state": {"method": "r²SCAN", "program": "dft", "energy_above_hull_meV_per_atom": 0, "magnetic_order": "ferromagnetic", "kind_of_order_is_decided_in_this_method": false}, "notes_on_the_results": {"notes": ["Spin–orbit coupling is added to the collinear state by second variation. In r²SCAN the spin moments within atomic spheres are Mn 4.32, Pt 0.16 μB.", "The crystal and its order are cubic, so to second order in the coupling no direction is favoured. The fourth-order constant that is left isn't calculated. In a metal it is usually some hundredths of a MJ/m³, but can be much more where an atom has a large orbital moment.", "The remaining notes are on the crystal's structure and ground state.", "The magnetic order is undecided, since the lowest states are too close to rank with confidence."]}, "run_times": {"this_property": ["r²SCAN single point with force-theorem magnetic anisotropy (9 atoms, 7×7×7 k-mesh, spin-polarised): 38 s on 4 vCPUs (AMD EPYC)."]}}